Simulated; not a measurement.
{"formula": "MnCu3Zn4", "space_group": "Pmma", "property": "relaxed structure and formation energy", "method": {"name": "r²SCAN", "program": "dft", "known_error": "On magnetic metals in our tests, it missed measured formation enthalpies by 0.08 eV per atom and volumes by 2% on average. Its competing phases and elements may have used any of our builds. Put on one zero, their energies agreed within 0.13 meV per atom in nine of ten, but about one magnetic run in fifty ended in another state."}, "notes": ["A learned potential took the relaxation's first steps, and DFT finished it. No distortion of lower symmetry was looked for, except any that an order of spins or orbitals brings, so the crystal may be unstable against one.", "The hull is built from a list of measured and predicted phases of these elements, in the same method. Most of those were relaxed by a learned potential and then loosely by DFT, which in a few left the potential's cell as it was.", "In our tests the cohesive energies of 22 transition metals missed by 0.4 eV per atom on average, and a compound carries its elements' errors in proportion.", "The states at the Fermi level are averaged over about 0.1 eV.", "A label such as Cu1 counts that element's sites, in the structure's order.", "The formation energy is relative to antiferromagnetic δ-Mn (lower in r²SCAN than its usual form), fcc Cu and hcp Zn.", "Our list of phases has no other structure of this formula, so none was compared.", "r²SCAN can give a metal moments that are too large, or that the real one lacks, and can choose the wrong order."], "structure": {"cell": {"a": 8.555, "b": 5.489, "c": 4.386}, "sites": [["Mn", "2a", 0, 0, 0], ["Cu", "2b", 0, 0.5, 0], ["Cu", "2e", 0.25, 0, 0.3914], ["Cu", "2f", 0.25, 0.5, 0.3765], ["Zn", "4h", 0, 0.2579, 0.5], ["Zn", "4k", 0.25, 0.2563, 0.8883]], "relaxed_in": "r²SCAN", "before_relaxation": {"source": "a calculated one from the Alexandria database", "space_group": "Pmma", "cell": {"a": 8.557, "b": 5.697, "c": 4.363}, "sites": [["Mn", "2a", 0, 0, 0], ["Cu", "2b", 0, 0.5, 0], ["Cu", "2e", 0.25, 0, 0.4003], ["Cu", "2f", 0.25, 0.5, 0.3915], ["Zn", "4h", 0, 0.2541, 0.5], ["Zn", "4k", 0.25, 0.2532, 0.9031]]}}, "values": {"formation_energy_eV_per_atom": -0.09, "energy_above_hull_meV_per_atom": 34, "cohesive_energy_eV_per_atom": 2.69, "band_gap_eV": 0.0, "states_at_fermi_level_per_eV_per_atom": 0.29, "unenhanced_sommerfeld_coefficient_mJ_per_K2_per_mol_of_atoms": 0.69, "density_g_per_cm3": 8.18, "volume_Å3_per_atom": 12.87, "magnetic_order": "antiferromagnetic", "kind_of_order_is_decided_in_this_method": true, "net_moment_μB_per_formula_unit": 0.0, "dimensions_of_bonding": 3, "is_polar": false, "nearest_neighbours_Å": {"Cu–Zn": 2.52, "Mn–Zn": 2.61}, "neighbours": {"Mn": "8 Zn at 2.61 Å and 4 Cu at 2.74 Å [cuboctahedron]", "Cu1": "8 Zn (4 at 2.56 and 4 at 2.57 Å), 2 Cu at 2.70 Å and 2 Mn at 2.74 Å [cuboctahedron]", "Cu2": "8 Zn (2 at 2.59, 4 at 2.61 and 2 at 2.62 Å), 2 Mn at 2.74 Å and 2 Cu at 2.75 Å [anticuboctahedron]", "Cu3": "8 Zn (2 at 2.52, 4 at 2.58 and 2 at 2.61 Å) and 4 Cu (2 at 2.70 and 2 at 2.75 Å) [anticuboctahedron]", "Zn1": "6 Cu (2 at 2.56, 2 at 2.58 and 2 at 2.61 Å), 2 Mn at 2.61 Å and 4 Zn (1 at 2.66, 2 at 2.73 and 1 at 2.83 Å) [cuboctahedron]", "Zn2": "6 Cu at 2.52 to 2.62 Å, 2 Mn at 2.61 Å and 4 Zn (1 at 2.68, 2 at 2.73 and 1 at 2.81 Å) [anticuboctahedron]"}, "lowest_mixture_of_other_formulas": [{"formula": "Cu5Zn8", "space_group": "I-43m", "share_of_atoms": 0.812, "formation_energy_eV_per_atom": -0.126, "structure_is_from": "the Materials Project"}, {"formula": "Mn2Cu", "space_group": "I4/mmm", "share_of_atoms": 0.188, "formation_energy_eV_per_atom": -0.118, "structure_is_from": "our own calculations"}], "energy_above_that_mixture_meV_per_atom": 34}, "notes_on_the_results": {"notes": ["Its electrons could fill whole bands, but these overlap the next by at least 1.43 eV."]}, "run_times": {"relaxation_and_ground_state": ["The learned potential PET-OMat, first guess at the structure, which DFT may not use (16 atoms): 9 s on 4 vCPUs (AMD EPYC).", "r²SCAN single point (16 atoms, 48 k-points, spin-polarised): 27 s on 4 vCPUs (Intel Xeon).", "r²SCAN single point, 16 runs (spin-polarised): from 11 s (16 atoms, 240 k-points, light settings) to 1.7 min (32 atoms, 240 k-points) on 16 vCPUs, summing to 12 min.", "r²SCAN relaxation, 3 runs (spin-polarised): from 30 s (16 atoms, 180 k-points, 8 steps) to 2.6 min (32 atoms, 240 k-points, 6 steps) on 16 vCPUs (Intel Xeon), summing to 5.1 min.", "r²SCAN single point with band energies (32 atoms, 240 k-points, bands at 135 k-points, spin-polarised): 2.4 min on 16 vCPUs (Intel Xeon).", "Together these used 5.2 vCPU-hours."]}}